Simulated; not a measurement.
{"formula": "C7H6Cl2OS", "space_group": "P2_12_12_1", "property": "orbital make-up of the electronic states", "method": {"name": "r²SCAN+rVV10, with Löwdin's projections of the states", "program": "our DFT code", "known_error": "In our tests on 61 crystals, our DFT code and VASP agreed within 0.05 eV on a centre and 1 point on a share nine times in ten, but another choice of orbitals often changes a share by 10 to 60% of itself, and typically moves a centre by 0.1 eV, or by 0.3 for an early metal's d and 0.7 for a metal's p."}, "notes": ["Our DFT code projects the states on free atoms' orbitals, made orthogonal by Löwdin's method, and our own script averages over energy, so counts and shares are approximate.", "A shell's centre is the mean energy of the middle 80% of its filled states, over all its element's atoms, and its marks are the means around their 10% and 90% points. Its count includes its share of the bonds, so a formally empty shell has one too.", "Energies are from the valence-band top, and states are counted down to −12 eV. A shell may have gaps between its marks, so its centre is a mean and needn't be a level. Weight in a distant band can pull a mark far out, and the centre too.", "The shares of the highest filled and the lowest empty state are means over any states that are degenerate with them. Those within 0.3 eV can differ, since a flatter band nearby can outweigh that state.", "The rest of the states lies in shells that aren't named, such as most elements' outer s, or in no orbital, as between the atoms.", "The remaining notes are on the crystal's structure and ground state.", "In a crystal of molecules, the gap in r²SCAN+rVV10 was typically 35 to 45% narrower than by G₀W₀ in our tests."], "caution": "Some of these results are doubtful; see the notes after them.", "structure": {"cell": {"a": 4.491, "b": 9.126, "c": 20.335}, "sites": [["C", "4a", 0.0444, 0.1195, 0.4124], ["C", "4a", 0.0657, 0.8543, 0.4232], ["C", "4a", 0.1526, 0.9937, 0.4426], ["C", "4a", 0.1343, 0.34, 0.1286], ["C", "4a", 0.156, 0.605, 0.1391], ["C", "4a", 0.2244, 0.4817, 0.2898], ["C", "4a", 0.2395, 0.4653, 0.1595], ["H", "4a", 0.1141, 0.2265, 0.4294], ["H", "4a", 0.0636, 0.3922, 0.2879], ["H", "4a", 0.1527, 0.7585, 0.448], ["H", "4a", 0.1262, 0.5894, 0.2827], ["H", "4a", 0.2106, 0.2331, 0.1446], ["H", "4a", 0.248, 0.701, 0.1631], ["O", "4a", 0.0825, 0.209, 0.7676], ["S", "4a", -0.0008, 0.551, 0.7256], ["Cl", "4a", 0.0876, 0.5219, 0.8668], ["Cl", "4a", 0.1001, 0.9884, 0.0076]], "relaxed_in": "r²SCAN+rVV10", "starting_structure": "a measured one from the Crystallography Open Database"}, "values": {"filled_shells": {"C 2p": {"electrons_per_atom": 2.8, "centre_eV": -4.98, "lower_mark_eV": -9.3, "upper_mark_eV": -1.2}, "H 1s": {"electrons_per_atom": 0.7, "centre_eV": -6.1, "lower_mark_eV": -10.3, "upper_mark_eV": -3.1}, "O 2p": {"electrons_per_atom": 4.8, "centre_eV": -2.9, "lower_mark_eV": -6.4, "upper_mark_eV": -0.5}, "S 3p": {"electrons_per_atom": 2.7, "centre_eV": -4.93, "lower_mark_eV": -8.1, "upper_mark_eV": -0.8}, "Cl 3p": {"electrons_per_atom": 5.1, "centre_eV": -3.16, "lower_mark_eV": -6.4, "upper_mark_eV": -1.6}}, "shares_within_0.3_eV_of_the_valence_band_top_percent": {"C 2p": 37, "O 2p": 29, "S 3p": 15, "Cl 3p": 10, "H 1s": 1, "the rest": 8}, "shares_within_0.3_eV_of_the_conduction_band_bottom_percent": {"C 2p": 76, "Cl 3p": 6, "S 3p": 4, "O 2p": 1, "H 1s": 1, "the rest": 12}, "shares_of_the_highest_filled_state_percent": {"C 2p": 42, "O 2p": 21, "S 3p": 16, "Cl 3p": 11, "H 1s": 1, "the rest": 8}, "shares_of_the_lowest_empty_state_percent": {"C 2p": 72, "Cl 3p": 7, "S 3p": 5, "H 1s": 1, "O 2p": 1, "the rest": 14}}, "ground_state": {"method": "r²SCAN+rVV10", "program": "our DFT code", "energy_above_hull_meV_per_atom": 262, "magnetic_order": "none"}, "notes_on_the_results": {"notes": ["What a shell has below the lowest energy that is counted, as in the 2s bands of N, O and F, is left out, so its count can be short. That limit may run through a band here, so the marks and centres of H 1s may depend on it.", "The remaining notes are on the crystal's structure and ground state.", "Its volume ends 6% smaller than in the measured structure from which it began. The calculation leaves out thermal and zero-point expansion."]}, "run_times": {"this_property": ["Our DFT code, r²SCAN+rVV10 single point with density of states (68 atoms, 54 k-points, 234-point k-mesh for the density of states): 4.8 min on 16 vCPUs (Intel Xeon)."]}}